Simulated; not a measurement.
{"material": "amorphous SiO₂/largely crystalline HfO₂ with an oxide layer of 50% Ce and 50% W", "family": "dipole layers between amorphous silica and largely crystalline hafnia", "design": {"dopant": "Ce", "codopant": "W", "share": 50}, "added_cations_1e14_per_cm2": {"Ce": 3.63, "W": 3.63}, "method": "Learned potentials made this structure. NEP89 quenched the two films, and PET-MAD relaxed them, and then, with every mass set to 25 u, melted the middle of the stack at 5000 K, held it at 3200 K for 4.5 ps, cooled it to 1400 K in 9 ps and then to 100 K, and relaxed it. r²SCAN at 500 eV (PAW, Γ point, dipole correction) then relaxed it for up to 12 steps, towards 0.12 eV/Å. Atoms tagged 0 stayed where the potentials put them, and those tagged 2 moved as one body. The undoped stacks' and crystalline oxides' values were calculated beforehand in the DFT code, with the same PAW files. A threshold shift is the vacuum step of a blank, which is the same stack with a layer of HfO₂, less this stack's.", "check_against_measurements": "This method missed its check: for six elements, differences between mean shifts were 0.32 V off, where 0.25 was allowed and predicting no change gives 0.44. That supports a large change's direction, and not its size. The other quantities are unchecked. No measured shift was compared for Ce. No measured shift was compared for W.", "limits": "There is no silicon channel, gate metal or fixed charge, and the layer was put at the interface by hand. The potentials have no explicit long-range electrostatics. PET-MAD's energies favour large dipoles more than r²SCAN's do, so it probably exaggerates differences between layers. The slab's free faces can set its gap. The melt's height is fixed by an assumed volume for each oxide, which the added thickness mostly repeats.", "note": "This is one small glass. Its step scatters from glass to glass by 0.6 to 1.2 V, depending on the layer, so only the mean of many is a prediction. A state's shares are as the DFT code divides it among the atoms, and another division would give other shares.", "zero_of_the_shifts": "The blank only adds HfO₂ to HfO₂, which should shift nothing, yet its vacuum step lies 0.26 ± 0.05 V from that of the stack with no layer, for an unknown cause. So the zero of these shifts is unsure by about that much, and those from the blank were mostly more negative than the measured ones.", "threshold_shift_of_all_cells_V": {"mean": -0.465, "standard_error": 0.059, "cells": 124, "mean_from_the_stack_with_no_layer": -0.196}, "r2SCAN": {"vacuum_step_hafnia_less_silica_eV": -1.861, "slab_gap_eV": 1.487, "highest_filled_state_shares": {"O": 0.95, "Si": 0.0, "Hf": 0.04, "W": 0.0, "Ce": 0.01}, "lowest_empty_state_shares": {"O": 0.04, "Si": 0.0, "Hf": 0.0, "W": 0.01, "Ce": 0.95}, "threshold_shift_V": 0.759, "largest_force_left_eV_per_angstrom": 0.066, "dopants": {"Ce": {"effective_coordination_number": 5.41, "oxygen_bond_angstrom": 2.268, "share_of_its_oxygens_on_Si": 0.19, "share_of_its_oxygens_on_Hf": 0.57}, "W": {"effective_coordination_number": 4.39, "oxygen_bond_angstrom": 1.818, "share_of_its_oxygens_on_Si": 0.17, "share_of_its_oxygens_on_Hf": 0.44}}, "Si_O_Si_bridges": 44, "oxygens_on_one_Si": 8, "O_O_bonds": 0}, "structure_from_the_learned_potentials": {"cell_angstrom": [10.5, 10.5, 30.0], "elements": "O Si O Si O O Si Si O Si O Si O O O O Si O O O O Si Si O O O Si O O O O O Si O O O O Si O O O O Si O O Si Si Si O O O Si O O Si O O O O O O Si Si O O O O O Si Si Si Si O O O O O Hf O Hf O Hf O O O O Hf O O O Hf O O O Hf Hf O O O O O Hf O O O Hf O O O O O Hf Hf Hf Hf Hf Hf O O Hf O O O O Hf Hf O Hf O O Hf O Hf O O O O Hf Hf Hf O O O O O O O O O W Ce O W O O O O O O W O O O O O Ce W Ce O Ce O O", "tags": "1100011110000011101010000110011010101000100101000000110010011111111111001212111211112212122112111112212212221221121221222122121222221111221212111111111111111111111111111111", "positions_angstrom": [[2.022, 5.75, 20.989], [7.15, 3.59, 10.93], [5.775, 4.204, 5.489], [0.482, 7.724, 6.132], [7.397, 4.171, 7.498], [2.802, 3.601, 9.847], [5.615, 10.096, 11.144], [3.943, 1.564, 12.739], [6.928, 3.82, 14.934], [7.151, 4.893, 6.052], [1.87, 5.605, 8.367], [2.647, 4.184, 8.378], [4.549, 8.046, 6.39], [10.038, 4.964, 7.363], [6.788, 2.698, 9.591], [7.192, 5.112, 10.265], [6.537, 6.503, 9.713], [0.224, 9.252, 5.588], [7.748, 7.576, 9.493], [6.677, 8.81, 7.503], [6.308, 3.812, 12.312], [1.114, 0.074, 6.04], [10.056, 5.0, 5.732], [2.691, 8.866, 8.293], [0.391, 0.531, 7.408], [1.685, 5.094, 11.778], [2.977, 4.203, 11.326], [0.072, 7.45, 7.707], [1.223, 1.496, 5.259], [10.298, 5.871, 9.925], [0.141, 1.02, 12.043], [8.544, 4.627, 5.228], [2.858, 8.978, 9.896], [0.797, 4.043, 5.252], [1.842, 3.49, 14.479], [3.434, 2.932, 5.543], [6.79, 10.041, 9.965], [5.918, 7.465, 7.021], [4.088, 4.281, 7.642], [10.306, 6.548, 5.25], [2.727, 0.531, 12.6], [8.363, 1.619, 7.593], [0.286, 5.98, 8.388], [0.173, 3.392, 10.762], [2.669, 10.062, 6.093], [4.083, 6.888, 11.385], [9.507, 0.617, 8.216], [7.537, 9.067, 8.848], [5.611, 6.534, 8.313], [2.092, 7.518, 6.08], [8.942, 9.605, 8.32], [4.738, 3.371, 6.446], [8.426, 2.705, 11.51], [9.752, 1.205, 9.681], [7.131, 2.637, 7.983], [1.788, 3.089, 7.505], [6.321, 6.196, 13.665], [5.706, 2.26, 7.216], [6.842, 6.506, 6.084], [3.195, 2.439, 16.785], [2.914, 7.443, 10.411], [9.839, 2.032, 11.042], [1.34, 10.388, 12.084], [3.861, 7.542, 12.825], [1.609, 9.775, 10.583], [4.25, 9.685, 10.34], [5.212, 1.054, 11.841], [3.368, 2.96, 12.208], [6.102, 4.594, 13.757], [0.189, 4.942, 11.189], [1.808, 2.898, 5.868], [3.081, 8.616, 6.728], [2.378, 7.58, 17.331], [2.024, 8.966, 24.768], [9.056, 5.248, 21.107], [5.524, 8.964, 24.764], [7.842, 2.343, 18.627], [0.21, 1.31, 20.552], [5.625, 2.408, 20.433], [3.775, 2.567, 24.33], [0.528, 8.123, 19.372], [3.888, 1.476, 20.635], [5.501, 5.362, 21.175], [4.838, 8.468, 17.578], [3.777, 4.036, 22.939], [7.276, 4.035, 22.948], [5.521, 8.058, 13.918], [2.033, 6.523, 24.713], [5.366, 10.469, 21.137], [0.274, 4.039, 22.952], [7.274, 2.562, 24.335], [2.016, 0.44, 21.088], [5.826, 6.078, 16.937], [9.024, 6.522, 24.72], [3.91, 6.571, 20.637], [9.067, 3.9, 19.264], [2.847, 3.076, 20.082], [0.369, 0.017, 18.972], [5.766, 7.674, 20.279], [2.028, 3.715, 24.76], [7.278, 1.31, 22.749], [5.298, 9.377, 19.43], [3.782, 6.565, 22.754], [0.267, 1.313, 22.754], [8.767, 4.275, 17.172], [5.527, 5.154, 23.236], [0.272, 9.285, 22.954], [7.277, 6.563, 22.758], [0.148, 5.339, 19.001], [3.773, 9.284, 22.948], [9.022, 3.714, 24.768], [7.312, 1.415, 20.428], [0.122, 6.584, 20.567], [3.776, 7.816, 24.341], [7.8, 6.101, 17.072], [0.274, 7.818, 24.348], [9.024, 5.155, 23.244], [3.336, 8.393, 19.941], [5.526, 1.271, 24.7], [7.274, 7.815, 24.344], [3.773, 1.31, 22.748], [9.139, 0.014, 20.954], [7.276, 9.282, 22.95], [5.526, 6.52, 24.714], [2.03, 9.318, 18.615], [0.273, 2.567, 24.338], [8.516, 0.501, 14.846], [5.525, 10.398, 23.231], [0.276, 6.565, 22.762], [9.022, 8.966, 24.772], [2.023, 10.402, 23.237], [5.522, 3.713, 24.761], [7.254, 6.4, 20.685], [3.81, 5.799, 18.769], [4.15, 1.857, 14.363], [8.779, 7.753, 20.495], [2.022, 1.275, 24.705], [9.023, 10.402, 23.238], [9.145, 9.268, 19.136], [2.027, 5.155, 23.238], [8.798, 10.465, 17.344], [9.02, 1.272, 24.711], [4.003, 7.047, 15.325], [7.164, 10.118, 19.297], [4.152, 5.278, 11.342], [0.346, 2.771, 19.086], [2.237, 9.969, 16.644], [0.964, 6.173, 14.716], [8.701, 6.228, 15.172], [4.102, 6.814, 17.103], [2.037, 4.152, 18.603], [10.157, 8.753, 15.461], [9.959, 5.345, 14.286], [3.086, 4.979, 16.502], [3.79, 0.263, 18.883], [6.07, 9.228, 12.431], [8.977, 2.565, 20.852], [9.701, 5.365, 12.43], [7.584, 5.438, 18.998], [8.602, 9.522, 15.812], [4.517, 4.457, 14.214], [5.568, 7.199, 10.803], [6.143, 1.222, 16.54], [9.824, 3.703, 14.805], [1.087, 9.215, 13.176], [2.002, 8.397, 14.903], [3.316, 3.56, 15.304], [7.896, 2.381, 16.291], [4.146, 9.466, 14.759], [4.241, 0.428, 16.308], [8.466, 7.901, 17.647], [7.073, 8.628, 15.291]]}, "structure_after_r2SCAN": {"cell_angstrom": [10.5, 10.5, 30.0], "elements": "O Si O Si O O Si Si O Si O Si O O O O Si O O O O Si Si O O O Si O O O O O Si O O O O Si O O O O Si O O Si Si Si O O O Si O O Si O O O O O O Si Si O O O O O Si Si Si Si O O O O O Hf O Hf O Hf O O O O Hf O O O Hf O O O Hf Hf O O O O O Hf O O O Hf O O O O O Hf Hf Hf Hf Hf Hf O O Hf O O O O Hf Hf O Hf O O Hf O Hf O O O O Hf Hf Hf O O O O O O O O O W Ce O W O O O O O O W O O O O O Ce W Ce O Ce O O", "tags": "1100011110000011101010000110011010101000100101000000110010011111111111001212111211112212122112111112212212221221121221222122121222221111221212111111111111111111111111111111", "positions_angstrom": [[2.208, 5.509, 20.768], [7.219, 3.581, 10.9], [5.775, 4.204, 5.489], [0.482, 7.724, 6.132], [7.397, 4.171, 7.498], [2.844, 3.577, 9.832], [5.66, 10.073, 11.106], [4.019, 1.521, 12.702], [7.156, 3.839, 14.886], [7.151, 4.893, 6.052], [1.87, 5.605, 8.367], [2.647, 4.184, 8.378], [4.549, 8.046, 6.39], [10.038, 4.964, 7.363], [6.816, 2.68, 9.591], [7.23, 5.103, 10.243], [6.56, 6.49, 9.696], [0.224, 9.252, 5.588], [7.757, 7.574, 9.484], [6.677, 8.81, 7.503], [6.385, 3.759, 12.287], [1.114, 0.074, 6.04], [10.056, 5.0, 5.732], [2.691, 8.866, 8.293], [0.391, 0.531, 7.408], [1.719, 5.019, 11.769], [3.034, 4.164, 11.308], [0.072, 7.45, 7.707], [1.223, 1.496, 5.259], [10.316, 5.888, 9.925], [0.239, 1.067, 12.025], [8.544, 4.627, 5.228], [2.89, 8.965, 9.884], [0.797, 4.043, 5.252], [1.998, 3.38, 14.382], [3.434, 2.932, 5.543], [6.819, 10.064, 9.936], [5.918, 7.465, 7.021], [4.088, 4.281, 7.642], [10.306, 6.548, 5.25], [2.796, 0.492, 12.594], [8.363, 1.619, 7.593], [0.286, 5.98, 8.388], [0.223, 3.38, 10.622], [2.669, 10.062, 6.093], [4.105, 6.867, 11.355], [9.507, 0.617, 8.216], [7.537, 9.067, 8.848], [5.611, 6.534, 8.313], [2.092, 7.518, 6.08], [8.942, 9.605, 8.32], [4.738, 3.371, 6.446], [8.509, 2.72, 11.481], [9.766, 1.152, 9.693], [7.131, 2.637, 7.983], [1.788, 3.089, 7.505], [6.452, 6.144, 13.587], [5.706, 2.26, 7.216], [6.842, 6.506, 6.084], [3.338, 2.364, 16.728], [2.926, 7.426, 10.4], [9.908, 2.033, 11.002], [1.396, 10.397, 12.047], [3.906, 7.539, 12.793], [1.66, 9.797, 10.551], [4.295, 9.642, 10.322], [5.279, 1.024, 11.805], [3.462, 2.924, 12.179], [6.265, 4.548, 13.722], [0.238, 4.905, 11.128], [1.808, 2.898, 5.868], [3.081, 8.616, 6.728], [2.552, 7.466, 17.248], [2.212, 8.71, 24.566], [9.246, 5.015, 20.912], [5.712, 8.708, 24.562], [8.026, 2.132, 18.458], [0.406, 1.097, 20.349], [5.806, 2.189, 20.236], [3.963, 2.311, 24.128], [0.733, 7.968, 19.275], [4.079, 1.267, 20.458], [5.686, 5.138, 20.98], [5.009, 8.338, 17.395], [3.965, 3.78, 22.738], [7.465, 3.779, 22.746], [5.655, 7.991, 13.824], [2.221, 6.267, 24.511], [5.565, 10.248, 20.95], [0.462, 3.783, 22.75], [7.462, 2.306, 24.133], [2.195, 0.124, 20.837], [5.966, 5.951, 16.82], [9.212, 6.266, 24.518], [4.108, 6.373, 20.461], [9.251, 3.685, 19.105], [2.925, 2.803, 19.992], [0.506, -0.15, 18.743], [5.966, 7.433, 20.054], [2.216, 3.459, 24.558], [7.467, 1.054, 22.547], [5.495, 9.146, 19.251], [3.971, 6.309, 22.552], [0.455, 1.057, 22.552], [8.968, 4.075, 17.019], [5.715, 4.898, 23.034], [0.46, 9.029, 22.753], [7.466, 6.307, 22.556], [0.328, 5.165, 18.811], [3.961, 9.028, 22.746], [9.211, 3.458, 24.566], [7.492, 1.181, 20.255], [0.299, 6.388, 20.392], [3.964, 7.56, 24.139], [7.951, 5.89, 16.912], [0.462, 7.562, 24.146], [9.213, 4.899, 23.042], [3.552, 8.205, 19.802], [5.714, 1.015, 24.498], [7.463, 7.559, 24.142], [3.962, 1.054, 22.547], [9.34, -0.212, 20.767], [7.465, 9.026, 22.748], [5.714, 6.264, 24.512], [2.216, 9.187, 18.531], [0.461, 2.311, 24.136], [8.775, 0.338, 14.644], [5.714, 10.142, 23.029], [0.465, 6.309, 22.561], [9.211, 8.71, 24.57], [2.211, 10.146, 23.035], [5.71, 3.457, 24.559], [7.438, 6.166, 20.492], [3.971, 5.594, 18.62], [4.276, 1.776, 14.317], [8.961, 7.522, 20.303], [2.211, 1.019, 24.503], [9.211, 10.146, 23.036], [9.318, 9.046, 18.953], [2.216, 4.899, 23.036], [8.9, 10.265, 17.169], [9.209, 1.016, 24.509], [4.141, 6.93, 15.192], [7.355, 9.895, 19.135], [4.185, 5.259, 11.339], [0.52, 2.593, 18.898], [2.414, 9.854, 16.536], [1.175, 6.12, 14.57], [8.917, 6.14, 15.078], [4.24, 6.668, 16.955], [2.211, 4.006, 18.502], [10.376, 8.587, 15.371], [10.168, 5.262, 14.187], [3.175, 4.902, 16.395], [4.007, 0.086, 18.709], [6.161, 9.2, 12.368], [9.166, 2.332, 20.678], [9.744, 5.283, 12.372], [7.747, 5.19, 18.818], [8.8, 9.37, 15.617], [4.696, 4.368, 14.211], [5.597, 7.175, 10.799], [6.323, 1.163, 16.334], [10.061, 3.628, 14.728], [1.133, 9.195, 13.103], [2.169, 8.338, 14.759], [3.459, 3.466, 15.229], [8.105, 2.227, 16.152], [4.298, 9.373, 14.686], [4.389, 0.326, 16.236], [8.638, 7.663, 17.501], [7.242, 8.52, 15.134]]}, "run_times": ["melt and quench of 2 cells with the learned potential PET-MAD, 64 runs (172 atoms): 3,196 to 5,453 s each on 4 vCPUs (AMD EPYC).", "r²SCAN relaxation, 128 runs (172 atoms): 432 to 8,788 s each on 16 vCPUs (AMD EPYC, Intel Xeon).", "HSE06 single point, 4 runs (172 atoms): 599 to 1,943 s each on 16 vCPUs (AMD EPYC, Intel Xeon)."]}